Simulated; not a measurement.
{"formula": "Sr6Bi2P", "space_group": "P2_1/c", "property": "orbital make-up of the electronic states", "method": {"name": "r²SCAN+rVV10, with Löwdin's projections of the states", "program": "our DFT code", "known_error": "In our tests on 61 crystals, our DFT code and VASP agreed within 0.05 eV on a centre and 1 point on a share nine times in ten, but another choice of orbitals often changes a share by 10 to 60% of itself, and typically moves a centre by 0.1 eV, or by 0.3 for an early metal's d and 0.7 for a metal's p."}, "notes": ["Our DFT code projects the states on free atoms' orbitals, made orthogonal by Löwdin's method, and our own script averages over energy, so counts and shares are approximate.", "A shell's centre is the mean energy of the middle 80% of its filled states, over all its element's atoms, and its marks are the means around their 10% and 90% points. Its count includes its share of the bonds, so a formally empty shell has one too.", "Energies are from the valence-band top, and states are counted down to −17 eV. A shell may have gaps between its marks, so its centre is a mean and needn't be a level. Weight in a distant band can pull a mark far out, and the centre too.", "The shares of the highest filled and the lowest empty state are means over any states that are degenerate with them. Those within 0.3 eV can differ, since a flatter band nearby can outweigh that state.", "The rest of the states lies in shells that aren't named, such as most elements' outer s, or in no orbital, as between the atoms. Most metals' empty p shells aren't projected on, so their neighbours' counts and shares take in part of that weight.", "The empty d shell of Sr is projected on for the shares, and not for the counts.", "The d shell of Sr is wide enough to take in part of the neighbours' states, so its weight in the filled states can be too high.", "These states are calculated without spin–orbit coupling, which would split Bi 6p.", "The remaining notes are on the crystal's structure and ground state.", "Without spin–orbit coupling, the gap in r²SCAN+rVV10 of a compound of Pb, Bi or Po can be far wider than the real one, as it is in PbTe and Bi₂Te₃.", "r²SCAN+rVV10 can choose the wrong magnetic order, or give one to a crystal that really has none."], "caution": "The crystal's structure or ground state is in some doubt; see the notes after the results.", "values": {"filled_shells": {"Bi 6s": {"electrons_per_atom": 1.9, "centre_eV": -10.57, "lower_mark_eV": -10.7, "upper_mark_eV": -9.8}, "Bi 6p": {"electrons_per_atom": 4.9, "centre_eV": -2.03, "lower_mark_eV": -3.0, "upper_mark_eV": -1.2}, "P 3p": {"electrons_per_atom": 5.0, "centre_eV": -2.16, "lower_mark_eV": -3.0, "upper_mark_eV": -1.4}}, "shares_within_0.3_eV_of_the_valence_band_top_percent": {"Sr 4d": 58, "Bi 6p": 11, "P 3p": 3, "Bi 6s": 1, "the rest": 27}, "shares_within_0.3_eV_of_the_conduction_band_bottom_percent": {"Sr 4d": 71, "Bi 6p": 4, "P 3p": 1, "Bi 6s": 1, "the rest": 23}, "shares_of_the_highest_filled_state_percent": {"Sr 4d": 61, "Bi 6p": 10, "P 3p": 4, "the rest": 24}, "shares_of_the_lowest_empty_state_percent": {"Sr 4d": 65, "Bi 6p": 4, "Bi 6s": 2, "P 3p": 1, "the rest": 29}}, "structure": {"cell": {"a": 7.576, "b": 8.804, "c": 13.178, "beta": 124.35}, "sites": [["Sr", "4e", 0.1339, 0.0363, 0.2549], ["Sr", "4e", 0.2213, 0.6986, 0.0536], ["Sr", "4e", 0.387, 0.1726, 0.0626], ["Bi", "4e", 0.2906, 0.1038, 0.7439], ["P", "2a", 0, 0, 0]], "relaxed_in": "r²SCAN+rVV10", "starting_structure": "a calculated one from the Alexandria database"}, "ground_state": {"method": "r²SCAN+rVV10", "program": "our DFT code", "energy_above_hull_meV_per_atom": 79, "magnetic_order": "antiferromagnetic"}, "notes_on_the_results": {"notes": ["The remaining notes are on the crystal's structure and ground state.", "Each spin is spread over several atoms or lies between them. The spin density's absolute value adds up to 1.70 μB per formula unit, and the moments within atomic spheres, without their signs, to 0.13. The state that counts as parallel spins has a net moment of 1.00 μB per formula unit, though part of that state's own spin density is opposed, so that its absolute value adds up to 1.81.", "The ground state's band edges weren't searched for again with spin–orbit coupling, so its gap with that may be too wide.", "Another opposed order of its spins, which wasn't relaxed, may lie as low, and would have somewhat different moments and bands."]}, "run_times": {"this_property": ["Our DFT code, r²SCAN+rVV10 single point with density of states, 2 runs (36 atoms, 36 k-points, 175-point k-mesh for the density of states, spin-polarised): 8.4 to 9.3 min each on 16 vCPUs (Intel Xeon).", "Of these, the runs added for the analysis of the shells (methods run: r²SCAN+rVV10) used 2.2 vCPU-hours.", "Of these, the runs added for the analysis of the band edges (methods run: r²SCAN+rVV10) used 2.5 vCPU-hours.", "A calculation may also rest on runs that weren't added for it."]}}